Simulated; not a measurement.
{"formula": "RbSrCuF6", "space_group": "Imma", "property": "relaxed structure and formation energy", "method": {"name": "r²SCAN", "program": "dft", "known_error": "On oxides and halides in our tests, it missed measured formation enthalpies by 0.07 eV per atom and volumes by 1% on average. Its competing phases and elements may have used any of our builds. Put on one zero, their energies agreed within 0.13 meV per atom in nine of ten, but about one magnetic run in fifty ended in another state."}, "notes": ["A learned potential took the relaxation's first steps, and DFT finished it. No distortion of lower symmetry was looked for, except any that an order of spins or orbitals brings, so the crystal may be unstable against one.", "The hull is built from a list of measured and predicted phases of these elements, in the same method. Most of those were relaxed by a learned potential and then loosely by DFT, which in a few left the potential's cell as it was.", "In our tests the cohesive energies of 22 transition metals missed by 0.4 eV per atom on average, and a compound carries its elements' errors in proportion.", "A label such as F1 counts that element's sites, in the structure's order.", "The formation energy is relative to bcc Rb, fcc Sr (ferromagnetic in r²SCAN, unlike the real metal; the moments lower that metal by about 8 meV per Sr atom), fcc Cu and F₂ molecules.", "Our list of phases has no other structure of this formula, so none was compared.", "r²SCAN can choose the wrong magnetic order, or give one to a crystal that really has none."], "caution": "Some of these results are doubtful; see the notes after them.", "values": {"formation_energy_eV_per_atom": -2.862, "energy_above_hull_meV_per_atom": 21, "cohesive_energy_eV_per_atom": 4.16, "band_gap_eV": 1.36, "gap_is_direct": false, "least_direct_gap_eV": 1.37, "density_g_per_cm3": 4.0, "volume_Å3_per_atom": 16.18, "magnetic_order": "antiferromagnetic", "kind_of_order_is_decided_in_this_method": true, "net_moment_μB_per_formula_unit": 0.0, "dimensions_of_bonding": 3, "is_polar": false, "nearest_neighbours_Å": {"Cu–F": 1.87, "Sr–F": 2.35, "Rb–F": 2.79}, "neighbours": {"Rb": "9 F (1 at 2.79, 4 at 2.96 and 4 at 3.10 Å) [2 more F at 3.68 Å]", "Sr": "8 F (2 at 2.35, 4 at 2.51 and 2 at 2.76 Å) [distorted SrF₈ hexagonal bipyramid]", "Cu": "6 F (4 at 1.87 and 2 at 1.92 Å) [CuF₆ octahedron, angles 86 to 94°]", "F1": "2 Cu at 1.92 Å (145° apart) and 2 Sr at 2.76 Å", "F2": "2 Sr at 2.35 Å (116° apart) and 1 Rb at 2.79 Å", "F3": "1 Cu at 1.87 Å, 1 Sr at 2.51 Å and 2 Rb at 2.96 and 3.10 Å"}, "shortest_distances_of_other_pairs_Å": {"Cu–Cu": 3.66, "Sr–Cu": 3.68, "Rb–Cu": 3.89, "Sr–Sr": 3.99}, "lowest_mixture_of_other_formulas": [{"formula": "RbCuF4", "space_group": "P-62m", "share_of_atoms": 0.667, "formation_energy_eV_per_atom": -2.205, "structure_is_from": "our own calculations"}, {"formula": "SrF2", "space_group": "Fm-3m", "share_of_atoms": 0.333, "formation_energy_eV_per_atom": -4.24, "structure_is_from": "the Materials Project"}], "energy_above_that_mixture_meV_per_atom": 21}, "structure": {"cell": {"a": 7.329, "b": 7.98, "c": 9.96}, "sites": [["Rb", "4e", 0, 0.25, 0.5942], ["Sr", "4a", 0, 0, 0], ["Cu", "4c", 0.25, 0.25, 0.25], ["F", "4e", 0, 0.25, 0.1921], ["F", "4e", 0, 0.25, 0.8747], ["F", "16j", 0.2135, 0.0843, 0.3802]], "relaxed_in": "r²SCAN", "before_relaxation": {"source": "a calculated one from the Alexandria database", "space_group": "Imma", "cell": {"a": 7.767, "b": 7.943, "c": 9.923}, "sites": [["Rb", "4e", 0, 0.25, 0.5924], ["Sr", "4a", 0, 0, 0], ["Cu", "4c", 0.25, 0.25, 0.25], ["F", "4e", 0, 0.25, 0.1856], ["F", "4e", 0, 0.25, 0.8695], ["F", "16j", 0.2168, 0.0827, 0.3816]]}}, "notes_on_the_results": {"notes": ["Through its 8 F, Sr shares edges with 2 Sr and 4 Cu. Through its 6 F, Cu shares edges with 4 Sr, and corners with 2 Cu (Cu–F–Cu 145°). That count leaves out Rb.", "The least direct gap lies at the zone-boundary point k = (0.5, 0, 0.5). Here k is in the reciprocal axes of the conventional cell.", "Without a U, the gap in r²SCAN of a compound with moments on an open d shell can be several times too narrow."]}, "run_times": {"relaxation_and_ground_state": ["The learned potential PET-MAD, first guess at the structure, which DFT may not use (18 atoms): 12 s on 4 vCPUs (Intel Xeon).", "r²SCAN single point, 4 runs (18 atoms): from 13 s (72 k-points, light settings) to 31 s (3×3×3 k-mesh, spin-polarised) on 4 vCPUs (Intel Xeon), summing to 89 s.", "r²SCAN single point, 11 runs (spin-polarised): from 15 s (18 atoms, 5×5×5 k-mesh) to 48 s (72 atoms, 16 k-points, light settings) on 16 vCPUs (Intel Xeon), summing to 4.4 min.", "r²SCAN relaxation, 3 runs (18 atoms, spin-polarised): from 11 s (45 k-points, 5 steps) to 52 s (4×4×4 k-mesh, 9 steps) on 16 vCPUs (Intel Xeon), summing to 78 s.", "r²SCAN single point with band energies, 3 runs (18 atoms, 5×5×5 k-mesh, spin-polarised): from 17 s (bands at 54 k-points) to 27 s (bands at 80 k-points) on 16 vCPUs, summing to 62 s.", "Together these used 1.9 vCPU-hours."]}}